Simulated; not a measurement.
{"formula": "Li2PbHgF8", "space_group": "C2/m", "property": "band gap", "method": {"name": "HSE06, without phonons or spin–orbit coupling, but for the values that name the coupling", "program": "dft", "known_error": "In our tests on 150 semiconductors to which it gave 1 to 4 eV, HSE06 missed the measured gap by 0.3 eV on average, and was up to about 1 eV too narrow in ionic ones."}, "notes": ["HSE06's band edges were sought on its k-mesh, at points where the ground state's bands lie at or near their edges, and where its own levels pointed to a narrower gap. So a place that symmetry doesn't fix is usually taken from those bands, and is only rough.", "The change that spin–orbit coupling makes to the gap is from HSE06 made self-consistent with it.", "In our tests on 16 gaps under 4 eV, HSE06 with the coupling was 0.2 eV narrower than measured on average, and it can be 1 eV narrower in an ionic crystal.", "Coordinates of k are in the reciprocal axes of the conventional cell."], "structure": {"cell": {"a": 6.743, "b": 6.526, "c": 7.213, "beta": 93}, "sites": [["Li", "4i", 0.4834, 0, 0.2803], ["Pb", "2a", 0, 0, 0], ["Hg", "2c", 0, 0, 0.5], ["F", "4i", 0.3012, 0, 0.0147], ["F", "4i", 0.3105, 0, 0.4979], ["F", "8j", 0.0059, 0.2137, 0.2192]], "relaxed_in": "r²SCAN", "starting_structure": "a calculated one from the Alexandria database"}, "values": {"band_gap_eV": 3.6, "gap_type": "indirect", "valence_top_at": "near k = (0.49, 0, −0.53)", "conduction_bottom_at": "Γ", "least_direct_gap_eV": 4.2, "least_direct_gap_at": "Γ", "band_gap_with_spin_orbit_eV": 3.54, "least_direct_gap_with_spin_orbit_eV": 4.07}, "ground_state": {"method": "r²SCAN", "program": "dft", "energy_above_hull_meV_per_atom": 58, "band_gap_eV": 2.39, "band_gap_with_spin_orbit_eV": 2.31, "magnetic_order": "none"}, "run_times": {"this_property": ["HSE06 single point with band energies, 2 runs (12 atoms): 5 s (30 k-points, bands at 1 k-point) and 24 s (75 k-points, bands at 6 k-points) on 16 vCPUs.", "HSE06+SOC single point with band energies (12 atoms, 30 k-points, bands at 1 k-point): 76 s on 16 vCPUs (Intel Xeon).", "Together these used 28 vCPU-minutes."]}}